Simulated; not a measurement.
{"formula": "Sc2Te3", "space_group": "C2/m", "property": "band gap", "method": {"name": "HSE06, without phonons or spin–orbit coupling, but for the values that name the coupling", "program": "dft"}, "notes": ["The change that spin–orbit coupling makes to the gap is from HSE06 made self-consistent with it.", "The gap with the coupling is the one to compare with measurement.", "In our tests on 16 gaps under 4 eV, HSE06 with the coupling was 0.2 eV narrower than measured on average, and it can be 1 eV narrower in an ionic crystal.", "Coordinates of k are in the reciprocal axes of the conventional cell."], "structure": {"cell": {"a": 7.126, "b": 12.337, "c": 7.16, "beta": 109.52}, "sites": [["Sc", "2a", 0, 0, 0], ["Sc", "2d", 0, 0.5, 0.5], ["Sc", "4g", 0, 0.3355, 0], ["Te", "4i", 0.2483, 0, 0.7453], ["Te", "8j", 0.2491, 0.3336, 0.7496]], "relaxed_in": "r²SCAN+rVV10", "starting_structure": "a calculated one from the Alexandria database"}, "values": {"band_gap_eV": 0.56, "gap_type": "indirect", "valence_top_at": "Γ", "conduction_bottom_at": "zone-boundary point k = (0, 1, 0)", "least_direct_gap_eV": 1.54, "least_direct_gap_at": "zone-boundary point k = (0, 1, 0)", "band_gap_with_spin_orbit_eV": 0.22, "least_direct_gap_with_spin_orbit_eV": 1.22}, "ground_state": {"method": "r²SCAN+rVV10", "program": "dft", "energy_above_hull_meV_per_atom": 0, "band_gap_eV": 0.2, "band_gap_with_spin_orbit_eV": 0.0, "magnetic_order": "none"}, "notes_on_the_results": {"on_the_method": {"known_error": "In our tests on 27 semiconductors to which it gave under 1 eV, HSE06 missed the measured gap by 0.2 eV on average."}}, "run_times": {"this_property": ["HSE06 single point with band energies, 2 runs (10 atoms): 14 s (18 k-points, bands at 1 k-point) and 38 s (63 k-points, bands at 2 k-points) on 16 vCPUs (AMD EPYC).", "HSE06+SOC single point with band energies (10 atoms, 18 k-points, bands at 1 k-point): 1.9 min on 16 vCPUs (AMD EPYC).", "Together these used 45 vCPU-minutes."]}}